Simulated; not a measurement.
{"formula": "Ti4Co5In", "space_group": "P4/mmm", "property": "orbital make-up of the electronic states", "method": {"name": "r²SCAN, with Löwdin's projections of the states", "program": "our DFT code", "known_error": "In our tests on 61 crystals, our DFT code and VASP agreed within 0.05 eV on a centre and 1 point on a share nine times in ten, but another choice of orbitals often changes a share by 10 to 60% of itself, and typically moves a centre by 0.1 eV, or by 0.3 for an early metal's d and 0.7 for a metal's p."}, "notes": ["Our DFT code projects the states on free atoms' orbitals, made orthogonal by Löwdin's method, and our own script averages over energy, so counts and shares are approximate.", "A shell's centre is the mean energy of the middle 80% of its filled states, over all its element's atoms, and its marks are the means around their 10% and 90% points. Its count includes its share of the bonds, so a formally empty shell has one too.", "Energies are from the Fermi level, and states are counted down to −12 eV, or −17 for Ti 3d, In 5s and In 5p. A shell may have gaps between its marks, so its centre is a mean and needn't be a level. Weight in a distant band can pull a mark far out, and the centre too.", "Densities of states are of both spins, and are converged to about 5%, except beside narrow peaks and in dips. Those at the Fermi level are averaged over about 0.1 eV, so beside a steep edge they take in its tail.", "The rest of the states lies in shells that aren't named, such as most elements' outer s, or in no orbital, as between the atoms. Most metals' empty p shells aren't projected on, so their neighbours' counts and shares take in part of that weight.", "These states are calculated without spin–orbit coupling, which would split In 5p.", "The remaining notes are on the crystal's structure and ground state.", "r²SCAN puts the magnetic metals Cr, Fe and Co too low in energy beside many of their compounds, so one that has been made can seem unstable, most of all where that element is among its competing phases.", "r²SCAN can give a metal moments that are too large, or that the real one lacks, and can choose the wrong order."], "values": {"filled_shells": {"Ti 3d": {"electrons_per_atom": 2.9, "centre_eV": -2.34, "lower_mark_eV": -4.1, "upper_mark_eV": -0.7}, "Co 3d": {"electrons_per_atom": 7.8, "centre_eV": -2.44, "lower_mark_eV": -3.9, "upper_mark_eV": -1.2}, "In 5s": {"electrons_per_atom": 1.1, "centre_eV": -6.6, "lower_mark_eV": -9.7, "upper_mark_eV": -2.6}, "In 5p": {"electrons_per_atom": 2.5, "centre_eV": -3.84, "lower_mark_eV": -7.8, "upper_mark_eV": -1.0}}, "states_at_the_fermi_level_per_eV_per_atom": 0.44, "mean_states_per_eV_per_atom_in_ranges_from_the_fermi_level": {"−1.5 to 0 eV": 0.81, "−0.3 to 0 eV": 0.43, "0 to 0.3 eV": 0.51, "0 to 1.5 eV": 1.1}, "shares_at_the_fermi_level_percent": {"Ti 3d": 52, "Co 3d": 25, "In 5p": 5, "In 5s": 1, "the rest": 17}, "states_at_the_fermi_level_per_eV_per_atom_of_its_element": {"Ti 3d": 0.57, "Co 3d": 0.22, "In 5s": 0.028, "In 5p": 0.22}}, "structure": {"cell": {"a": 3.007, "c": 15.143}, "sites": [["Ti", "2g", 0, 0, 0.0989], ["Ti", "2g", 0, 0, 0.2968], ["Co", "1c", 0.5, 0.5, 0], ["Co", "2h", 0.5, 0.5, 0.1954], ["Co", "2h", 0.5, 0.5, 0.3836], ["In", "1b", 0, 0, 0.5]], "relaxed_in": "r²SCAN", "starting_structure": "a calculated one from the Alexandria database"}, "ground_state": {"method": "r²SCAN", "program": "our DFT code", "energy_above_hull_meV_per_atom": 29, "magnetic_order": "ferromagnetic"}, "notes_on_the_results": {"notes": ["Within 1.5 eV of the Fermi level the density of states, per eV and atom and averaged over about 0.1 eV, is highest (2.28) at +1.25 eV. Within 1.5 eV of the Fermi level it is lowest (0.42) at −0.25 eV."]}, "run_times": {"this_property": ["Our DFT code, r²SCAN single point with density of states (10 atoms, 432 k-points, 2,420-point k-mesh for the density of states, spin-polarised): 46 s on 16 vCPUs (AMD EPYC)."]}}